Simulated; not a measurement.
{"formula": "CaYGa", "space_group": "Cmcm", "property": "magnetic ground state among collinear orders", "method": {"name": "r²SCAN", "program": "dft", "known_error": "On metals with no moment on V to Ni or in an f shell in our tests, it told rightly whether a magnet has a net moment or is an antiferromagnet in 4 of 7, gave moments to 7 of 18 that have no magnetic order, and made weak magnets' moments several times too large. Its competing phases and elements may have used any of our builds. Put on one zero, their energies agreed within 0.13 meV per atom in nine of ten, but about one magnetic run in fifty ended in another state."}, "notes": ["The moments are spins alone, and a site's is that within a sphere whose radius is about 0.4 of its atom's shortest bond.", "The polarisation is averaged over about 0.1 eV."], "caution": "Some of these results are doubtful; see the notes after them.", "values": {"magnetic_order": "ferromagnetic", "kind_of_order_is_decided_in_this_method": false, "net_moment_μB_per_formula_unit": 0.21, "magnetisation_T": 0.027, "site_moments_μB": {"Ca": 0.03}, "spin_polarisation_at_fermi_level_percent": 50, "list_of_orders": [{"order": "parallel spins", "energy_meV_per_magnetic_atom": 0}, {"order": "no moments", "energy_meV_per_magnetic_atom": 11.0}]}, "structure": {"cell": {"a": 4.298, "b": 20.719, "c": 4.066}, "sites": [["Ca", "4c", 0, 0.19, 0.25], ["Y", "4c", 0, 0.4278, 0.25], ["Ga", "4c", 0, 0.0391, 0.25]], "relaxed_in": "r²SCAN", "starting_structure": "a calculated one from the Alexandria database"}, "ground_state": {"method": "r²SCAN", "program": "dft", "energy_above_hull_meV_per_atom": 56}, "notes_on_the_results": {"notes": ["By their coarse meshes of k-points, the list's energies can be several meV off.", "Another structure of this formula, one from Alexandria in space group Pnma, lies 35 meV per atom below the crystal.", "The magnetic order is undecided, since a rougher run with opposed spins, which are slight within the atomic spheres, ended near or below parallel spins and wasn't followed up. The values are for the lowest of the other states. DFT often gives a metal weak moments that the real one lacks, so this one's may not be real.", "No state is clearly lower than this one, of those found from seven collinear starts. The list's distances and energies, per Y, are from rougher runs with fewer k-points, on the structure relaxed from parallel spins. With the two compared states relaxed and with the full k-points, the best other state lies 10.8 meV per Y higher. Most of the moment lies outside the spheres of the atoms that count as magnetic, so these energies aren't couplings between those atoms' spins. One rougher run, whose opposed spins are slight within the atomic spheres, ended 3.4 meV per Y above parallel spins, and isn't counted among the other states. So parallel spins may lead by less or not at all."]}}